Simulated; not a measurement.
{"formula": "CdP2", "space_group": "P4_32_12", "property": "a calculation that gave no result", "of": {"calculation": "a search for hops corrected by DFT", "settings": {"ion": "Cd", "by": "interstitial", "directions": 1}}, "method": {"name": "a search for hops corrected by DFT, for the crystal as relaxed in r²SCAN", "program": "UPET 0.3.1, and the DFT code"}, "notes": ["The remaining notes are on the crystal's structure and ground state.", "The gap in r²SCAN is typically 20 to 30% too narrow, by our tests."], "structure": {"cell": {"a": 5.317, "c": 19.838}, "sites": [["Cd", "8b", 0.1264, 0.3477, 0.2016], ["P", "8b", 0.0202, 0.0231, 0.626], ["P", "8b", 0.1925, 0.7147, 0.4348]], "relaxed_in": "r²SCAN", "starting_structure": "a calculated one from the Materials Project"}, "ground_state": {"method": "r²SCAN", "program": "dft", "energy_above_hull_meV_per_atom": 0, "magnetic_order": "none"}, "notes_on_the_results": {"notes": ["No barrier is given for interstitial Cd, since DFT didn't settle the saddle in 10 steps from the learned potential's structure. The search ran in the learned potential PET-MAD, in a supercell of 96 atoms that repeats every 10.6 Å, with the crystal's lattice held. The interstitial is made by adding Cd²⁺, against a uniform background charge. As the potential relaxes it in this supercell, without DFT, the interstitial can rest in several forms. Form A is at (0.28, 0.28, 0.50), with 6 P at 2.79 to 3.20 Å and 4 Cd at 2.78 to 3.22 Å. Form B, which is 0.07 eV higher, is at (0.15, 0.28, 0.02), with 5 P at 2.67 to 3.02 Å and 3 Cd at 2.77 to 3.00 Å. Form C, which is 0.17 eV higher, is at (0.45, 0.05, 0.19), with 5 P at 2.67 to 3.07 Å and 3 Cd at 2.82 to 3.20 Å. In r²SCAN, form C is the lowest, and form A is 0.07 eV higher and form B is 0.20 eV higher. Energies are counted from the interstitial's lowest form, and the potential's values, in the same supercell, are in brackets. Those values, all of the potential's other figures below and the lengths of the hops come from structures that the potential relaxed and DFT didn't. The potential's figures are counted from its own lowest form, which it puts 0.17 eV below the one that is lowest in r²SCAN. The interstitial's hops calculated in r²SCAN are one from form C to form A, of 2.19 Å, with its saddle at 0.09 eV (0.27); one from form C to form B, of 1.53 Å, at 0.48 eV (0.21). DFT's steps broke off before they had settled the saddle at 0.48 eV, so that energy is only the last step's, and is no result. The potential's own energies, on structures that it relaxed and DFT didn't, give 0.27 eV in this supercell. DFT has no energy for the saddle that limits the path, so none of its figures counts as a value. In the supercell the potential has 0.27 eV for the saddle that limits its own easiest path, and on the same structures, with no atom moved, a second potential, PET-OMat, has 0.38 eV."]}, "run_times": {"this_calculation": ["The learned potential PET-MAD, relaxations and nudged elastic bands for an interstitial's hops, then single points of the smaller cell in PET-OMat (97 atoms, at least 63 paths, minima and saddles relaxed again with 193 atoms): 3.8 h on 16 vCPUs (AMD EPYC).", "The learned potential PET-MAD, finite-difference Hessian to precondition DFT's steps, 5 runs (97 atoms): 85 s to 1.8 min each on 4 vCPUs, summing to 7.8 min.", "r²SCAN single point, 20 runs (97 atoms, 1 k-point, charged cell): 10 to 24 s each on 16 vCPUs (AMD EPYC), summing to 5.9 min.", "Together these used 63 vCPU-hours."]}}